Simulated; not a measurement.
{"title": "F* + H* → HF(g), at the two atoms of one dimer (Si–F and Ge–H) on Si(001)-2×1", "sort": "recombinative desorption", "process": "epitaxy on Si from the vapour, or its doping, pretreatment or contamination", "equation": "F* + H* → HF(g)", "surface": "Si(001)-2×1: rows of dimers, eight to a cell. It is clean but for the reacting site. The site is the two atoms of one dimer (Si and Ge), of which the first bears F and the second H. In the equation, * marks a group on the surface.", "series": [{"series": "recombinative desorption, as the reaction changes (crystal: Si; face: (001)-2×1; cover of the other sites: none; site: the two atoms of one dimer; site's atoms: Si and Ge)", "what_changes": "the reaction", "here": "F* + H* → HF(g), at the two atoms of one dimer (Si–F and Ge–H)"}, {"series": "recombinative desorption, as the site's atoms change (reaction: F* + H* → HF(g); crystal: Si; face: (001)-2×1; cover of the other sites: none; site: the two atoms of one dimer)", "what_changes": "the site's atoms", "here": "at the two atoms of one dimer (Si–F and Ge–H)"}, {"series": "recombinative desorption, as the face changes (reaction: F* + H* → HF(g); crystal: Si; cover of the other sites: none; site's atoms: Si and Ge)", "what_changes": "the face", "here": "(001)-2×1, at the two atoms of one dimer (Si–F and Ge–H)"}, {"series": "recombinative desorption, as the cover of the other sites changes (reaction: F* + H* → HF(g); crystal: Si; face: (001)-2×1; at the two atoms of one dimer (Si–F and Ge–H))", "what_changes": "the cover of the other sites", "here": "none"}, {"series": "recombinative desorption, as the site changes (reaction: F* + H* → HF(g); crystal: Si; face: (001)-2×1; cover of the other sites: none; site's atoms: Si and Ge)", "what_changes": "the site", "here": "at the two atoms of one dimer (Si–F and Ge–H)"}], "method": {"slab": "The slab has 7 atomic layers, and was built at the bulk's r²SCAN+rVV10 lattice constants. Its lowest two layers are held, as is the underside's ending of H. The top's reconstruction and cover were chosen, and weren't tested against others. For this record DFT relaxed all but the 64 held atoms of the slab's 146 (GeSi₁₁₁H₃₃F), in a periodic cell of 15.37 by 15.37 Å at 90° (2.36 nm²) that is 25 Å high. Any DFT that went into making the slab beforehand, as for its lattice constants, was done in our DFT code, another plane-wave PAW code.", "dft": "Plane-wave PAW DFT in VASP 6.6.1, with a cutoff of 500 eV, the single k-point (0.25, 0.25), Gaussian smearing of 0.02 eV and a dipole correction. Each gas is one molecule in a box, at the same cutoff. The PAW datasets are VASP's F_GW_new, Ge_d, H_GW and Si, whose projectors are applied in real space on slabs. Structures were converged on r²SCAN+rVV10's own forces, to 0.03 eV/Å unless a doubt says otherwise, by our optimiser, in which a learned potential only chooses the next point. Each energy is then a single point from a fresh start, with its total moment held at a whole number. Where a closed shell on a slab had orbitals that polarise easily, or a narrow gap, a start with opposed moments was tried too, and a triplet if that won, if the gap was narrow or, in r²SCAN+rVV10, if one atom had filled and empty levels close together. A molecule with a small gap was tried at other total moments. Other methods began from r²SCAN+rVV10's moments, and on a slab kept an open shell's total. The lowest state is given, and that search can miss a lower one. The values in HSE06-D3(BJ), rev-vdW-DF2 and RPBE are such single points on r²SCAN+rVV10's structures, and not those methods' own minima or saddles. RPBE has no dispersion term, so can put a state that dispersion binds, as it does a large adsorbed molecule, far too high. Short launches in RPBE start each run, seed its spins, and print the charges of r²SCAN+rVV10's orbitals, which they then hold still. Their energies and forces, of which VASP can warn, aren't used.", "search": "Paths were searched with the potential PET-MAD (PET-MAD-S 1.6, learned from r²SCAN without spin), with D3(BJ) added. From 3 choices of reacting atoms it relaxed 192 poses with the bonds half made, tried to climb from 11 of them to saddles, and drove the bonds from 20 other starts, and found 31 paths, repeats included. One of the lowest paths was then tried in DFT. Each saddle has a negative curvature in DFT, and was followed down on both sides. A lower path, or another reaction altogether, may exist.", "zero_point_terms": "They are harmonic, from the vibrations of 8 atoms at and around the reacting bonds, with all the others held. Each is for r²SCAN+rVV10's own states, and needn't suit a method whose value is between others. DFT's are from central differences of 0.03 Å, which soften the turning of an X–H, so that a free H₂'s or HF's reads up to about 200i cm⁻¹. "}, "known_errors": ["This sort of step missed our check against measurements. Against 6 measured barriers to the desorption of H₂ from Si, Ge and diamond, and of HCl and HBr from Ge, with zero-point terms added and the lowest of our mechanisms for each, r²SCAN+rVV10 was off by 0.33 eV on average (15% of their mean size), and too high in 4. On the same structures the error was 0.34 eV (15%) in HSE06-D3(BJ), 0.43 eV (19%) in rev-vdW-DF2, 0.49 eV (21%) in RPBE. Of 8 differences over 0.3 eV between those cases, r²SCAN+rVV10 had the right sign in 8, and was off by 0.63 eV (39%) on average. Most of the references rest on desorption peaks with an assumed prefactor, and are uncertain by about 15%. The largest misses, on diamond, are each for one mechanism. These checks, and any counts of repeated searches, are from calculations in our DFT code, another code. On our DFT code's structures for 81 cases, VASP's barriers and energies differed from that code's by a mean 0.016 eV in r²SCAN+rVV10 (1.4% of their mean size), by 0.009 eV or less in HSE06-D3(BJ) and RPBE (under 1%), and by 0.031 eV in rev-vdW-DF2 (3%). In the 38 quickest of 64 cases that were repeated whole, r²SCAN+rVV10's values differed by a median 0.013 eV (1%). But three of those searches ended with another path or site, and had values up to fourfold, or 1.5 eV, apart.", "In 94 random steps of this kind, a second search with two to four times the tries found a path more than 0.1 eV lower, or one with no barrier, in 6, where barriers averaged 1.0 eV. Six slower ones hadn't ended, and neither search can find a mechanism that wasn't among its routes.", "In our DFT code, a finer k-mesh moved barriers and reaction energies by under 0.01 eV on average (under 1%), and by 0.17 eV at most.", "Energies are electronic ones, extrapolated to no smearing, with no zero-point, thermal or entropy terms and no spin–orbit coupling. They hold for this slab and coverage, and the slab's size wasn't varied for this case."], "reacting_bonds": {"site_and_mechanism": "the two groups join and leave", "bonds_to_form": ["F145–H146"], "bonds_to_break": ["Ge12–H146"], "pairs_that_the_search_drew_together": ["Ge12–F145"], "bonds_free_to_break_or_stay": ["Si11–F145"]}, "outcome": "One saddle was found on the path. The path's largest rise is from the surface before the step to the products apart.", "values": [{"quantity": "barrier", "definition": "The energy of the saddle less that of the surface before the step.", "eV": {"r²SCAN+rVV10": 2.41, "HSE06-D3(BJ)": 2.39, "rev-vdW-DF2": 2.17, "RPBE": 2.22}, "agreement": "The slab's 3 methods with dispersion span 0.24 eV, or 10% of r²SCAN+rVV10's value.", "zero_point_term_to_add_eV": {"r²SCAN+rVV10": -0.07}}, {"quantity": "reverse barrier", "definition": "The energy of the saddle less that of the path's end.", "eV": {"r²SCAN+rVV10": 0.07, "HSE06-D3(BJ)": 0.16, "rev-vdW-DF2": 0.12, "RPBE": 0.2}, "agreement": "The slab's 3 methods with dispersion span 0.09 eV.", "zero_point_term_to_add_eV": {"r²SCAN+rVV10": -0.09}}, {"quantity": "largest rise", "definition": "Each method's own largest rise from one state to a later one, between the reactants and the products, among the states that it calculated. In r²SCAN+rVV10 it's from the surface before the step to the products apart.", "eV": {"r²SCAN+rVV10": 2.66, "HSE06-D3(BJ)": 2.46, "rev-vdW-DF2": 2.3, "RPBE": 2.22}, "agreement": "The slab's 3 methods with dispersion span 0.36 eV, or 14% of r²SCAN+rVV10's value.", "zero_point_term_to_add_eV": {"r²SCAN+rVV10": -0.04}}, {"quantity": "reaction energy", "definition": "The energy of the products apart less that of the surface before the step. It's negative where the step releases energy. The surface after is the lowest of 3 relaxed forms.", "eV": {"r²SCAN+rVV10": 2.66, "HSE06-D3(BJ)": 2.46, "rev-vdW-DF2": 2.3, "RPBE": 2.03}, "agreement": "The slab's 3 methods with dispersion agree on the sign, and span 0.36 eV, or 14% of r²SCAN+rVV10's value. RPBE, without dispersion, has the same sign as r²SCAN+rVV10.", "zero_point_term_to_add_eV": {"r²SCAN+rVV10": -0.04}}, {"quantity": "reaction energy before anything leaves", "definition": "The energy of the path's end less that of the surface before the step.", "eV": {"r²SCAN+rVV10": 2.33, "HSE06-D3(BJ)": 2.23, "rev-vdW-DF2": 2.05, "RPBE": 2.03}, "agreement": "The slab's 3 methods with dispersion agree on the sign, and span 0.28 eV, or 12% of r²SCAN+rVV10's value. RPBE, without dispersion, has the same sign as r²SCAN+rVV10.", "zero_point_term_to_add_eV": {"r²SCAN+rVV10": 0.02}}, {"quantity": "desorption energy of what leaves", "definition": "The energy of the products apart less that of the path's end. It includes the surface's relaxation afterwards, and no barrier to it was searched for.", "eV": {"r²SCAN+rVV10": 0.33, "HSE06-D3(BJ)": 0.23, "rev-vdW-DF2": 0.25, "RPBE": 0.01}, "agreement": "The slab's 3 methods with dispersion agree on the sign, and span 0.10 eV, or 30% of r²SCAN+rVV10's value.", "zero_point_term_to_add_eV": {"r²SCAN+rVV10": -0.06}}], "rate_constants": {"about": "log₁₀ of rates in s⁻¹ over one saddle at one site, by harmonic transition-state theory. Each takes its method's energies, and r²SCAN+rVV10's quantum vibrations of the atoms that the zero-point terms cover, with those under 50 cm⁻¹ raised to that. The spread is that of the methods with dispersion. It isn't the whole error, since tunnelling, other paths, anharmonic motion and the other atoms' entropy are left out. None is given where a barrier is too low for the theory, or from a molecule that the method binds by under 3kT. They haven't been checked against measurements, and aren't rates of growth or etching.", "tables": [{"of": "From the surface before the step over the saddle. The products lie above this saddle, so the whole step can be far slower.", "rates": [{"celsius": 400, "log10_per_second": {"r²SCAN+rVV10": -4.4, "HSE06-D3(BJ)": -4.3, "rev-vdW-DF2": -2.7, "RPBE": -3.0}, "spread_in_decades": 1.7}, {"celsius": 600, "log10_per_second": {"r²SCAN+rVV10": -0.4, "HSE06-D3(BJ)": -0.3, "rev-vdW-DF2": 1.0, "RPBE": 0.7}, "spread_in_decades": 1.4}, {"celsius": 800, "log10_per_second": {"r²SCAN+rVV10": 2.2, "HSE06-D3(BJ)": 2.2, "rev-vdW-DF2": 3.3, "RPBE": 3.1}, "spread_in_decades": 1.1}, {"celsius": 1000, "log10_per_second": {"r²SCAN+rVV10": 3.9, "HSE06-D3(BJ)": 4.0, "rev-vdW-DF2": 4.9, "RPBE": 4.7}, "spread_in_decades": 1.0}]}, {"of": "Backwards from the path's end over the saddle. The molecule can desorb instead, so this doesn't rank gases by how readily they react.", "rates": [{"celsius": 400, "log10_per_second": {"r²SCAN+rVV10": null, "HSE06-D3(BJ)": 11.2, "rev-vdW-DF2": null, "RPBE": null}}]}]}, "notes": ["HSE06-D3(BJ)'s exact exchange is on VASP's coarser grid (PRECFOCK = Fast). "], "states": {"about": "All of these are r²SCAN+rVV10's, unless a key names another method. An atom's number is its place in the cell, and a bonded neighbour is any atom within about 1.3 times the sum of the covalent radii, which at a saddle can be a mere contact. Energies count from the surface before the step, with any arriving gas far away. An imaginary wavenumber is from DFT's curvature along a direction that the optimiser's model gave, so its size is roughly a lower limit. Stiff vibrations are the harmonic ones above 1300 cm⁻¹, of the atoms around the reacting bonds alone. A slab's gap and edges are those of the whole thin slab at its k-points, surface states and underside included, so they aren't the material's own. Those points omit Γ, so they can overstate even the slab's gap, and serve only to compare states. Where a molecule has no bound empty level, its LUMO is a state of its box. The dipole is the whole cell's, and is positive where its positive end is on top. Bader's charges are left out where their basins were doubtful, and on a slab with covalent bonds between like atoms, where their signs can mislead. Hirshfeld's are on another scale, and are usually several times smaller. ", "in_order": [{"state": "the surface before the step", "is": "a minimum", "energy_eV": 0.0, "lengths_Å": {"F145–H146": 3.61, "Ge12–H146": 1.54, "Ge12–F145": 3.34, "Si11–F145": 1.61}, "stiff_vibrations_per_cm": [2078], "bonded_neighbours_Å": {"Si11": "F145 1.61, Si27 2.36, Si23 2.36, Ge12 2.45", "Ge12": "H146 1.54, Si28 2.40, Si24 2.40, Si11 2.45", "F145": "Si11 1.61", "H146": "Ge12 1.54"}, "hirshfeld_charges_e": {"Si11": 0.18, "Ge12": 0.06, "F145": -0.2, "H146": -0.05}, "gap_eV": {"r²SCAN+rVV10": 0.63, "HSE06-D3(BJ)": 1.0}, "band_edges_from_the_vacuum_eV": {"r²SCAN+rVV10": {"highest_filled": -5.4, "lowest_empty": -4.77}, "HSE06-D3(BJ)": {"highest_filled": -5.56, "lowest_empty": -4.56}}, "dipole_e_Å": -0.36}, {"state": "the path's start", "is": "a minimum", "energy_eV": 0.0, "lengths_Å": {"F145–H146": 3.63, "Ge12–H146": 1.54, "Ge12–F145": 3.35, "Si11–F145": 1.61}}, {"state": "the saddle", "is": "a saddle", "energy_eV": 2.41, "lengths_Å": {"F145–H146": 1.1, "Ge12–H146": 1.98, "Ge12–F145": 2.88, "Si11–F145": 1.91}, "angles_deg": {"Ge12–H146–F145": 136, "Si11–F145–H146": 86}, "imaginary_wavenumber_per_cm": 545, "stiff_vibrations_per_cm": [1425], "bonded_neighbours_Å": {"Si11": "F145 1.91, Si27 2.34, Si23 2.34, Ge12 2.45", "Ge12": "Si24 2.42, Si28 2.42, Si11 2.45", "F145": "H146 1.10, Si11 1.91", "H146": "F145 1.10"}, "hirshfeld_charges_e": {"Si11": 0.13, "Ge12": -0.08, "F145": -0.09, "H146": 0.1}, "gap_eV": {"r²SCAN+rVV10": 0.63, "HSE06-D3(BJ)": 1.0}, "dipole_e_Å": -0.24}, {"state": "the path's end", "is": "a minimum", "energy_eV": 2.33, "lengths_Å": {"F145–H146": 0.95, "Ge12–H146": 2.58, "Ge12–F145": 3.21, "Si11–F145": 2.24}, "stiff_vibrations_per_cm": [3496], "bonded_neighbours_Å": {"Si11": "F145 2.24, Si23 2.33, Si27 2.33, Ge12 2.46", "Ge12": "Si28 2.45, Si24 2.45, Si11 2.46", "F145": "H146 0.95, Si11 2.24", "H146": "F145 0.95"}, "hirshfeld_charges_e": {"Si11": 0.12, "Ge12": -0.1, "F145": -0.1, "H146": 0.18}, "gap_eV": {"r²SCAN+rVV10": 0.62, "HSE06-D3(BJ)": 0.99}, "dipole_e_Å": -0.15}, {"state": "the surface after the step", "is": "a minimum", "bonded_neighbours_Å": {"Si11": "Si23 2.32, Si27 2.32, Ge12 2.45", "Ge12": "Si11 2.45, Si24 2.47, Si28 2.47"}, "hirshfeld_charges_e": {"Si11": 0.11, "Ge12": -0.05}, "gap_eV": {"r²SCAN+rVV10": 0.58, "HSE06-D3(BJ)": 0.95}, "band_edges_from_the_vacuum_eV": {"r²SCAN+rVV10": {"highest_filled": -5.34, "lowest_empty": -4.75}, "HSE06-D3(BJ)": {"highest_filled": -5.48, "lowest_empty": -4.53}}, "dipole_e_Å": -0.3}, {"state": "the leaving gas", "is": "a molecule of HF", "lengths_Å": {"F145–H146": 0.92}, "stiff_vibrations_per_cm": [4052], "bonded_neighbours_Å": {"F145": "H146 0.92", "H146": "F145 0.92"}, "hirshfeld_charges_e": {"F145": -0.22, "H146": 0.22}, "homo_lumo_gap_eV": {"r²SCAN+rVV10": 9.72, "HSE06-D3(BJ)": 10.73}}]}, "structures": {"about": "Positions in Å of the reacting groups and the atoms that hold them, with the vacuum along +z. The slab is periodic in its plane, so two bonded atoms may be printed a cell apart. The minima and saddles are r²SCAN+rVV10's.", "the path's start": "Si11 8.30 7.69 14.95; Ge12 10.75 7.69 15.04; Si23 7.79 5.70 13.79; Si24 11.43 5.78 13.75; Si27 7.79 9.67 13.79; Si28 11.43 9.59 13.75; F145 7.72 7.68 16.46; H146 11.35 7.69 16.45", "the saddle": "Si11 8.51 7.69 14.69; Ge12 10.91 7.69 15.21; Si23 7.79 5.65 13.79; Si24 11.43 5.82 13.78; Si27 7.79 9.72 13.79; Si28 11.43 9.56 13.78; F145 8.38 7.69 16.59; H146 9.48 7.69 16.58", "the path's end": "Si11 8.58 7.69 14.61; Ge12 10.93 7.69 15.34; Si23 7.79 5.66 13.78; Si24 11.43 5.85 13.79; Si27 7.79 9.72 13.78; Si28 11.43 9.52 13.79; F145 8.07 7.69 16.79; H146 8.99 7.70 17.03"}, "run_times": ["relaxations with the learned potential PET-MAD and D3(BJ) (146 atoms): 115 s on 8 vCPUs (AMD EPYC).", "r²SCAN+rVV10 relaxation in VASP, with the learned potential PET-MAD choosing the steps, 6 runs (144 to 146 atoms): 518 to 1,613 s each on 32 vCPUs (AMD EPYC, Intel Xeon).", "r²SCAN+rVV10 single point in VASP, after a rough start in RPBE, 10 runs (144 to 146 atoms): 1,207 to 3,032 s each on 32 vCPUs (AMD EPYC, Intel Xeon).", "search for the step's paths with the learned potential PET-MAD and D3(BJ) (146 atoms): 2,018 s on 16 vCPUs (AMD EPYC).", "r²SCAN+rVV10 search for saddles and their ends in VASP, with the learned potential PET-MAD choosing the steps (146 atoms): 4,886 s on 32 vCPUs (AMD EPYC).", "r²SCAN+rVV10 relaxation of a molecule in VASP, with the learned potential PET-MAD choosing the steps (2 atoms): 103 s on 8 vCPUs (AMD EPYC).", "r²SCAN+rVV10 single point of a molecule in VASP, after a rough start in RPBE (2 atoms): 120 s on 8 vCPUs (AMD EPYC).", "rev-vdW-DF2 single point of a molecule in VASP, after a rough start in RPBE (2 atoms): 45 s on 8 vCPUs (AMD EPYC).", "RPBE single point of a molecule in VASP, after a rough start in RPBE (2 atoms): 24 s on 8 vCPUs (AMD EPYC).", "HSE06-D3(BJ) single point of a molecule in VASP, after a rough start in RPBE (2 atoms): 32 s on 8 vCPUs (AMD EPYC).", "rev-vdW-DF2 single point in VASP, after a rough start in RPBE, 4 runs (144 to 146 atoms): 441 to 969 s each on 16 vCPUs (AMD EPYC).", "RPBE single point in VASP, after a rough start in RPBE, 4 runs (144 to 146 atoms): 290 to 674 s each on 16 vCPUs (AMD EPYC).", "HSE06-D3(BJ) single point in VASP, after a rough start in RPBE, 4 runs (144 to 146 atoms): 997 to 1,799 s each on 32 vCPUs (AMD EPYC, Intel Xeon).", "r²SCAN+rVV10 force constants by finite differences in VASP, 4 runs (144 to 146 atoms): 3,771 to 9,104 s each on 32 vCPUs (AMD EPYC, Intel Xeon).", "r²SCAN+rVV10 force constants by finite differences in VASP (2 atoms): 331 s on 8 vCPUs (AMD EPYC)."]}